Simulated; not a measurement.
{"formula": "Bi2SiO5", "space_group": "Cmc2_1", "property": "large polarons", "method": {"name": "r²SCAN, by Fröhlich's model and Feynman's solution of it, from the band masses, the Born charges and the vibrations at Γ", "program": "dft", "known_error": "In our tests on six simple semiconductors and halides, the electrons' coupling lay within 20% of the value that follows from measurements in five (listed by Devreese, arXiv:cond-mat/0004497) and was half of it in CuCl (whose measured phonon we took from memory), and holes, edges of d or f bands and compounds of Pb, Bi or Po weren't tested."}, "notes": ["Spin–orbit coupling is left out. Where the edge is made of the p, d or f levels of Bi, it can change a mass severalfold, and the other values change with the mass.", "Masses are in electron masses, at the polar phonons' energy from each band edge, and α is the Fröhlich coupling. The model leaves out short-range forces, which can trap a carrier whatever its α.", "The remaining notes are on the crystal's structure and ground state.", "With spin–orbit coupling a gap in r²SCAN is usually too narrow, so it needn't be nearer the real one than the gap without."], "caution": "Some of these results are doubtful; see the notes after them.", "structure": {"cell": {"a": 15.232, "b": 5.491, "c": 5.341}, "sites": [["Bi", "8b", 0.1654, 0.2186, 0], ["Si", "4a", 0, 0.3224, 0.4383], ["O", "4a", 0, 0.4777, 0.7037], ["O", "8b", 0.0909, 0.1742, 0.418], ["O", "8b", 0.2512, 0.4865, 0.2249]], "relaxed_in": "r²SCAN", "starting_structure": "a calculated one from the Materials Project"}, "values": {"electron_frohlich_coupling": 2.45, "electron_polaron_binding_meV": 122, "electron_polaron_mass_m_e": 0.83, "hole_frohlich_coupling": 4.48, "hole_polaron_binding_meV": 232, "hole_polaron_mass_m_e": null, "mean_longitudinal_polar_phonon_meV": 48}, "ground_state": {"method": "r²SCAN", "program": "dft", "energy_above_hull_meV_per_atom": 11, "magnetic_order": "none"}, "notes_on_the_results": {"notes": ["ε∞ is 4.55 and ε₀ is 34.8, and 1/ε∞ − 1/ε₀, as a mean over directions, is 0.189. The longitudinal polar modes that screen most lie between 21 and 127 meV. One mean stands for them only roughly.", "Electrons, at Γ: the conductivity mass is 0.47, and α uses ⟨√m⟩² = 0.53. Summed over the polar modes, α is 2.45, and with a mean phonon of 48 meV the length √(ħ/2mω) is 12.2 Å. The polaron is bound by 122 meV, and its mass is 0.83. With the band's anisotropy, the coupling is taken to add to the polaron's mass as α = 2.80 would in a round band. By direction and band, the masses run from about 0.34 to 1.9 or more, so one mass stands for them only roughly.", "Holes, at Γ: the conductivity mass is 1.4, and α uses ⟨√m⟩² = 1.8. Summed over the polar modes, α is 4.48, and with a mean phonon of 49 meV the length √(ħ/2mω) is 6.6 Å. The polaron is bound by 232 meV, and its mass is 9.4. With the band's anisotropy, the coupling is taken to add to the polaron's mass as α = 5.96 would in a round band. By direction and band, the masses run from about 0.61 to 5.0 or more, so one mass stands for them only roughly. The polaron's mass counts as no value, since at so strong a coupling it rises steeply with any error in α, and the carrier may trap itself.", "The remaining notes are on the crystal's structure and ground state.", "Without spin–orbit coupling, a wide gap in r²SCAN of an oxide of Bi is typically within about 10% of the measured edge of absorption."]}, "run_times": {"this_property": ["r²SCAN DFPT Γ-point phonons, permittivity and Born charges with their ground state (16 atoms, 36 k-points, 192-point k-mesh for the field's response in a reduced basis): 3.1 min on 16 vCPUs (AMD EPYC).", "r²SCAN single point with band energies (16 atoms, 36 k-points, bands at 56 k-points): 28 s on 4 vCPUs (AMD EPYC).", "Together these used 52 vCPU-minutes."]}}